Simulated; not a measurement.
{"film": "amorphous Ga–Zn oxide (Ga:Zn = 1:1)", "defect": "one added H", "method": "Plane-wave PAW DFT in VASP 6.6.1, with the potentials In_d, Ga_d_GW, Zn, O and H, at 450 eV, in a periodic amorphous cell of about 72 metal atoms, made self-consistent at the one k-point (¼, ¼, ¼). Each run begins with a rough one in PBEsol, which in a charged cell gives a BRMIX warning, as it starts from neutral atoms. Every run is a single point at a structure that r²SCAN relaxed in our DFT code, in a cell that a learned potential had quenched. A defect's structure is a minimum from a search about one site. It needn't be the lowest there, nor its charge the stable one. The cell has one defect for about 100 O, and a uniform background cancels any charge. Its O are matched to the perfect film's by the least movement, which also names any vacant site, and a distance from the defect is from the nearest of that site and its H. r²SCAN and LAK are meta-GGAs, and HSE06 is a screened hybrid. A shift is a core electron's binding energy, as XPS sees it, less its element's mean in the perfect cell. An initial-state shift has no hole, and is that of the depth of r²SCAN's 1s level, for the metals too. A shift with the hole comes from the cost in total energy of taking an electron from one atom's O 1s, In 3d, Ga 2p or Zn 2p shell and out of the cell, while the valence electrons relax, without spin, and the atoms and the other core electrons are held. That cost less the 1s level's depth is set against its mean over eight O, or two atoms of that metal, drawn at random from the perfect cell, and the difference is added to the initial-state shift. A defect's cell is aligned with the perfect one on the levels of the half of the atoms that lie furthest from the defect. The atoms described are any hydroxyl's O, the nearest metal to any H on metal and, where electrons are trapped, the nearby metal or pair of metals whose spheres gain most s electrons in r²SCAN. Beside an H, those must also match the metals that hold the electrons in our DFT code. If that leaves no O or no metal, the most changed one is added, which is that within 4 Å whose 1s level the defect moves most, up or down. In, Ga and Zn count as bonded to O within 2.65, 2.35 and 2.5 Å, and to H within 2.45, 2.2 and 2.25, and H to O within 1.3.", "film's_making": "The film is modelled by 8 cubic, periodic and stoichiometric cells of 162 atoms, with no surface and no hydrogen of their own. A learned potential cooled each from a melt, at 10 K/ps from 1,900 to 700 K, at no pressure. r²SCAN relaxed the cells to zero pressure, though a cube keeps a shear stress of about 1 GPa, and aged them: it put a vacancy (neutral, and +2) or a proton at each O, or a hydride beside each metal atom, relaxed, undid that and relaxed again, and kept any form that was over 0.04 eV lower with no O–O or metal–metal bond. A wider search can still find lower ones. A sputtered or ALD film isn't made so, and its structure may differ.", "known_errors": "An initial-state shift can have the wrong sign beside a defect: in our first 450 or so defects, r²SCAN's hole added 0.4 to 1.0 eV at a hydroxyl, and took 0.3 to 1.0 eV from a metal with trapped electrons, 0.2 ± 0.1 from a hydride's metal and 0.1 ± 0.2 from an O beside a vacancy. Beside a charged defect that was alone, with no free carriers, the shifts would be roughly 0.2 eV higher for each positive charge and lower for each negative one, which can be 100% of them, and that isn't added. The few drawn atoms leave the zero of the shifts with a hole unsure by about 0.04 eV, or 8% of a shift of 0.5 eV. In five defects' cells, a cutoff of 600 eV or four k-points moved r²SCAN's shifts by at most 0.01 eV, or 2% of their mean size. Between gases, such shifts were within about 5% of those of PySCF with all electrons, though each metal had only two or three gases. No larger cell was tried, and no second code has repeated a film.", "lab_check": "Against hydroxyls' measured O 1s shifts in eight crystalline hydroxides and oxyhydroxides, r²SCAN's were 14% (0.16 eV) off on average, mostly too small, which passes our bar of 25%. LAK's and HSE06's were 12% off. In amorphous InGaZnO₄, ZnGa₂O₄ and ZnAl₂O₄, seven separations of O 1s from a metal's line, less the same in that metal's own oxide, were 92% (0.23 eV) off in r²SCAN, which misses that bar, though the sources themselves scatter by 0.1 to 0.3 eV. The shifts of metal–metal bonds in GaSe and InSe had the right sign and were 33% too small, but are too few for a test. No shift at a vacancy or a hydride was checked.", "series": "XPS shifts: added H atoms in amorphous Ga–Zn oxide (Ga:Zn = 1:1)", "cell": {"name": "cell 5, site 101", "atoms_with_no_defect": "Ga36 Zn36 O90", "side_Å": 12.7, "film's_density_g/cm³": 5.17}, "charge": "−1", "hydrogen_is": "H on metal", "atoms_within_4_Å_of_the_defect_or_described_below,_by_their_numbers_in_this_cell,_xyz_in_Å": "H 162: 0.00 0.00 0.00; Zn 68: 1.44 -0.09 0.77; Zn 70: -1.00 -0.76 -1.06; O 136: -0.05 2.59 -0.11; O 117: 0.52 0.71 2.53; Ga 26: -1.68 2.00 -0.64; O 75: -2.17 -1.69 0.53; O 101: -1.74 0.81 -2.04; O 121: -0.20 -2.32 -1.72; O 119: 2.70 1.20 0.01; Ga 11: 0.17 2.44 1.72; O 115: -2.63 1.28 0.77; O 110: 2.57 -1.67 0.77; Ga 3: -3.09 -0.35 1.39; O 108: 0.20 -3.16 1.34; Ga 17: -0.04 -3.63 -0.46; Zn 36: -1.49 -2.81 2.17; Ga 24: 3.25 1.15 -1.73; Zn 43: 0.98 3.40 -1.66; O 138: 3.32 -0.65 -2.12", "about_this_form": ["This form came from a search for H on metal, which usually isn't the lowest at this charge: in r²SCAN a hydroxyl beside a metal–metal bond is often lower.", "The film doesn't go back once this defect is undone, so its changes include a lasting rearrangement."], "atoms": [{"line": "O 1s of atom 75", "is": "the most changed O within 4 Å", "neighbours_(and_how_many_O_each_metal_has)": "Ga at 1.83 Å (4 O), Zn at 1.96 Å (4 O), Zn at 2.10 Å (5 O), Zn at 2.19 Å (3 O)", "from_the_defect_Å": 2.8, "in_the_perfect_film": "Ga at 1.82 Å (4 O), Zn at 1.92 Å (4 O), Zn at 1.95 Å (4 O)", "moved_from_there_Å": 0.39, "initial-state_shift_in_r²SCAN_eV": 0.39, "of_which_the_change_from_the_perfect_film_eV": 0.45, "shift_with_the_hole_eV": {"r²SCAN": 0.2, "LAK": 0.18, "HSE06": 0.22}}, {"line": "Zn 2p of atom 68", "is": "the nearest metal to an H on metal", "neighbours": "O at 1.94, 1.95 and 2.13 Å; H at 1.64 Å; nearest metal Ga at 2.99 Å", "from_the_defect_Å": 1.64, "in_the_perfect_film": "O at 1.93, 1.94, 2.05 and 2.09 Å; nearest metal Zn at 2.88 Å", "moved_from_there_Å": 0.71, "initial-state_shift_in_r²SCAN_eV": 0.51, "of_which_the_change_from_the_perfect_film_eV": 0.38, "shift_with_the_hole_eV": {"r²SCAN": 0.24, "LAK": 0.23, "HSE06": 0.23}}], "other_atoms_within_4_Å": {"columns": "the atom (and its neighbours), its distance from the defect in Å, its initial-state shift in r²SCAN, and the change in that from the perfect film, in eV", "rows": ["Zn 70 (3 O and 1 H, was 3 O) 1.64 0.64 -0.13", "O 136 (Ga2Zn) 2.59 -0.01 -0.12", "O 117 (Ga2Zn2) 2.67 0.66 0.13", "Ga 26 (4 O) 2.69 -0.02 -0.07", "O 101 (Ga2Zn) 2.80 0.25 -0.23", "O 121 (GaZn2) 2.89 -0.36 -0.06", "O 119 (GaZn2) 2.95 -0.45 -0.03", "Ga 11 (4 O) 2.99 0.10 0.11", "O 115 (Ga2Zn) 3.03 -0.12 0.03", "O 110 (GaZn3, was GaZn2) 3.16 -0.06 0.18", "Ga 3 (4 O) 3.41 -0.04 0.19", "O 108 (GaZn2) 3.44 -0.21 0.07", "Ga 17 (4 O) 3.66 -0.35 -0.17", "Zn 36 (5 O, was 4 O) 3.85 0.45 0.32", "Ga 24 (4 O) 3.86 -0.23 0.04", "Zn 43 (4 O) 3.91 -0.38 -0.02", "O 138 (Ga2Zn) 3.99 0.20 0.10"]}, "initial-state_shifts_in_r²SCAN_of_the_cell's_90_O": {"mean_change_from_the_perfect_film_of_the_10_within_4_Å_eV": 0.05, "greatest_eV": {"here": 1.03, "at_the_same_sites_in_the_perfect_film": 1.25}, "number_over_+0.8_eV": {"here": 1, "at_the_same_sites_in_the_perfect_film": 1}}, "rough_addition_to_the_shifts_beside_the_defect_if_it_were_alone,_with_no_background_or_free_carriers,_as_a_point_charge_in_the_film's_calculated_static_permittivity_eV": -0.24, "mean_seconds_for_one_hole_on_16_vCPUs,_with_the_last_two_starting_from_r²SCAN's_orbitals": {"the start in PBEsol": 252, "r²SCAN": 301, "LAK": 320, "HSE06": 2568}, "run_times": ["r²SCAN ground state, with core levels and field gradients, in VASP, 2 runs (162 to 163 atoms): 710 to 818 s each on 16 vCPUs (AMD EPYC).", "single points with a core hole in r²SCAN, then LAK, then HSE06, in VASP, 2 runs (163 atoms): 3,270 to 3,618 s each on 16 vCPUs (Intel Xeon).", "LAK ground state, with core levels and field gradients, in VASP (163 atoms): 665 s on 16 vCPUs (AMD EPYC).", "HSE06 ground state, with core levels and field gradients, in VASP (163 atoms): 2,904 s on 16 vCPUs (AMD EPYC)."]}